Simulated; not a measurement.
{"formula": "CaLaPt2Ga2", "space_group": "P-3m1", "property": "Bader charges", "method": {"name": "r²SCAN, with Bader's analysis of the density", "program": "our DFT code", "known_error": "In our tests on over 100 crystals, our DFT code's and VASP's mean charges of an element differed by 0.01 e in the median, and by about 0.3 e at most, in perchlorates, where our DFT code's match a calculation with all the electrons."}, "notes": ["A Bader charge is not an oxidation state: in a salt it's usually smaller, and in an alloy it also counts how the atoms share the space.", "Our own script averages the atoms' charges, and gives any maximum of the density on a bond between two like atoms of a non-metal or metalloid to those atoms.", "Electrons between the atoms, as in an electride, count as an atom's unless the density has a maximum there.", "The values leave out spin–orbit coupling."], "structure": {"cell": {"a": 4.407, "c": 7.76}, "sites": [["Ca", "1a", 0, 0, 0], ["La", "1b", 0, 0, 0.5], ["Pt", "2d", "1/3", "2/3", 0.2445], ["Ga", "2d", "1/3", "2/3", 0.768]], "relaxed_in": "r²SCAN", "starting_structure": "a calculated one from the Alexandria database"}, "values": {"mean_charges_e": {"Ca": 1.41, "La": 1.62, "Pt": -1.58, "Ga": 0.07}, "mean_basin_volumes_Å3": {"Ca": 13.2, "La": 21.5, "Pt": 29.4, "Ga": 18.5}}, "ground_state": {"method": "r²SCAN", "program": "our DFT code", "energy_above_hull_meV_per_atom": 37, "magnetic_order": "none"}, "run_times": {"this_property": ["Our DFT code, r²SCAN single point with Bader charges (6 atoms, 847 k-points): 18 s on 4 vCPUs (AMD EPYC)."]}}